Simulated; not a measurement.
{"formula": "K2AgVS4", "space_group": "Fddd", "property": "refractive index and optical absorption", "method": {"name": "r²SCAN+rVV10 by independent particles, moved to HSE06's gap, without excitons, local fields, phonons or spin–orbit coupling", "program": "dft", "known_error": "In our tests on 54 crystals with direct gaps over 1.2 eV, it missed the refractive index measured below the gap by 3% on average, while Abbe numbers were about a quarter too high, and absorption near the edge was often only half the measured."}, "notes": ["The onsets share the error of HSE06's gap. In our tests on nine compounds of Cu with an early transition metal, HSE06 was usually too wide, by 0.3 eV on average, and in two such oxides of Ag it was within 0.25.", "Coordinates of k are in the reciprocal axes of the conventional cell.", "The remaining notes are on the crystal's structure and ground state.", "r²SCAN+rVV10 puts Cu's and Ag's filled d levels too high, so such a compound's gap is typically 0.6 to 1.1 eV too narrow, and can close."], "values": {"refractive_index_at_long_wavelengths": 2.29, "electronic_permittivity": 5.25, "refractive_index_at_589_nm": 2.55, "refractive_index_at_589_nm_by_polarisation": {"along a": 2.64, "along b": 2.54, "along c": 2.46}, "birefringence_at_long_wavelengths": 0.148, "birefringence_at_589_nm": 0.181, "abbe_number": null, "onset_of_direct_absorption_at_1_per_μm_eV": 2.44, "onset_above_band_gap_eV": 0.12, "onset_of_direct_absorption_at_10_per_μm_eV": 2.71, "direct_absorption_at_589_nm_per_μm": 0, "efficiency_of_an_ideal_solar_cell_0.5_μm_thick_by_direct_absorption_percent": 12.9}, "structure": {"origin_choice": 2, "cell": {"a": 5.765, "b": 12.811, "c": 21.943}, "sites": [["K", "16g", 0.125, 0.125, 0.443], ["Ag", "8a", 0.125, 0.125, 0.125], ["V", "8b", 0.125, 0.125, 0.625], ["S", "32h", 0.0787, 0.2733, 0.9332]], "relaxed_in": "r²SCAN+rVV10", "starting_structure": "a measured one from the Crystallography Open Database"}, "ground_state": {"method": "r²SCAN+rVV10", "program": "dft", "energy_above_hull_meV_per_atom": 0, "magnetic_order": "none"}, "notes_on_the_results": {"notes": ["Every transition is moved up by 0.79 eV, which makes the least direct gap 2.40 eV, as in HSE06. The band gap in HSE06 is 2.32 eV, and without phonons nothing is absorbed between the two.", "The transition across r²SCAN+rVV10's least direct gap, at a point near k = (0.49, 0, 0), is weak: its Kane energy 2|p|²/m is 0.16 eV, as a mean over polarisations (0.00 along a, 0.48 along b and 0.00 along c). The first transition at that point whose mean Kane energy is 1 eV or more lies 2.85 eV higher.", "Some polarisation reaches 1 per μm at 2.40 eV, and at 2.72 eV all of them do, a spread of 0.32 eV. By axis, it is first reached at 2.72 eV along a, 2.40 eV along b and 2.51 eV along c.", "Up to 9 eV, the mean ε₂, smoothed, has peaks of 4.4 at 3.0 eV, 5.8 at 4.5 eV, 6.2 at 5.1 eV and 4.0 at 6.9 eV.", "The mean index rises by 0.4132 from 656 to 486 nm, for an Abbe number of 3.8, which doesn't count, since the crystal absorbs at or near those wavelengths.", "Sunlight (AM1.5G) offers 8.7 mA/cm² above the band gap of 2.32 eV, of which a film 500 nm thick on a mirror, with no reflection at its front, absorbs 7.0 by direct transitions. With only the radiative loss of a perfect absorber with that gap, a film's efficiency would be 12.9%."]}, "run_times": {"this_property": ["HSE06 single point with band energies (16 atoms, 45 k-points, bands at 5 k-points): 40 s on 16 vCPUs (AMD EPYC).", "r²SCAN+rVV10 single point with independent-particle optics, 2 runs (16 atoms, 48 k-points): 36 s (1 k-point for the optics, 39 empty bands) and 6.9 min (84 empty bands) on 4 vCPUs (AMD EPYC).", "Together these used 41 vCPU-minutes."]}}